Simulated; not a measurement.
{"formula": "CsRbPtTe2", "space_group": "Imm2", "property": "relaxed structure and formation energy", "method": {"name": "r²SCAN+rVV10", "program": "our DFT code"}, "notes": ["A learned potential took the relaxation's first steps, and DFT finished it. No distortion of lower symmetry was looked for, except any that an order of spins or orbitals brings, so the crystal may be unstable against one.", "The values with spin–orbit coupling rest on a further run, with no atom moved. All the others leave it out. In our tests on six compounds, our DFT code and VASP differed by 0.01 eV per atom on average in the coupling's effect on the formation energy.", "The hull is built from a list of measured and predicted phases of these elements, in the same method. Most of those were relaxed by a learned potential and then loosely by DFT, which in a few left the potential's cell as it was.", "In our tests the cohesive energies of 22 transition metals missed by 0.4 eV per atom on average, and a compound carries its elements' errors in proportion.", "The formation energy is relative to bcc Cs, bcc Rb, fcc Pt and trigonal Te.", "Our list of phases has no other structure of this formula, so none was compared.", "Without spin–orbit coupling, a narrow gap in r²SCAN+rVV10 of a compound of Sb, Te, Hg or Tl can be too wide as well as too narrow."], "values": {"formation_energy_eV_per_atom": -0.956, "energy_above_hull_meV_per_atom": 7, "cohesive_energy_eV_per_atom": 3.5, "band_gap_eV": 1.14, "gap_is_direct": false, "least_direct_gap_eV": 1.72, "density_g_per_cm3": 6.16, "volume_Å3_per_atom": 36.06, "magnetic_order": "none", "formation_energy_with_spin_orbit_eV_per_atom": -0.932, "band_gap_with_spin_orbit_eV": 1.09, "least_direct_gap_with_spin_orbit_eV": 1.55, "dimensions_of_bonding": 3, "is_polar": true, "nearest_neighbours_Å": {"Pt–Te": 2.66, "Rb–Te": 3.67, "Cs–Te": 3.73}, "neighbours": {"Cs": "6 Te (2 at 3.73 and 4 at 3.79 Å)", "Rb": "6 Te (2 at 3.67 and 4 at 3.83 Å) and 2 Pt at 3.81 Å", "Pt": "4 Te at 2.66 Å [PtTe₄ square, angles 82 to 98°]", "Te": "2 Pt at 2.66 Å (98° apart), 3 Rb (1 at 3.67 and 2 at 3.83 Å) and 3 Cs (1 at 3.73 and 2 at 3.79 Å)"}, "shortest_distances_of_other_pairs_Å": {"Cs–Pt": 3.86}, "lowest_mixture_of_other_formulas": [{"formula": "Cs2PtTe2", "space_group": "Immm", "share_of_atoms": 0.5, "formation_energy_eV_per_atom": -0.983, "structure_is_by_analogy": true}, {"formula": "Rb2PtTe2", "space_group": "Immm", "share_of_atoms": 0.5, "formation_energy_eV_per_atom": -0.942, "structure_is_from": "the Materials Project"}], "energy_above_that_mixture_meV_per_atom": 7}, "structure": {"cell": {"a": 4.017, "b": 8.224, "c": 10.917}, "sites": [["Cs", "2a", 0, 0, 0], ["Rb", "2a", 0, 0, 0.4021], ["Pt", "2b", 0, 0.5, 0.1982], ["Te", "4d", 0, 0.2112, 0.698]], "relaxed_in": "r²SCAN+rVV10", "before_relaxation": {"source": "a calculated one from the Open Quantum Materials Database", "space_group": "Imm2", "cell": {"a": 4.076, "b": 8.24, "c": 11.1}, "sites": [["Cs", "2a", 0, 0, 0], ["Rb", "2a", 0, 0, 0.4044], ["Pt", "2b", 0, 0.5, 0.199], ["Te", "4d", 0, 0.2109, 0.6991]]}}, "notes_on_the_results": {"notes": ["Through its 4 Te, Pt shares edges with 2 Pt. That count leaves out Cs and Rb.", "No moments survive from a start with parallel spins.", "The band gap is indirect, from Γ to a point near k = (0.26, 0.54, 0.01). The least direct gap lies at a point near k = (0.23, 0.5, 0.07). Here k is in the reciprocal axes of the conventional cell."], "on_the_method": {"known_error": "On compounds with a large volume per atom in our tests, it missed measured formation enthalpies by 0.06 eV per atom and volumes by 1.7% on average. Its competing phases and elements may have used any of our builds. Put on one zero, their energies agreed within 0.13 meV per atom in nine of ten, but about one magnetic run in fifty ended in another state."}}, "run_times": {"relaxation_and_ground_state": ["The learned potential PET-MAD, first guess at the structure, which DFT may not use (5 atoms): 20 s on 4 vCPUs (Intel Xeon).", "Our DFT code, r²SCAN+rVV10 single point, 2 runs (5 atoms): 8 s (45 k-points) and 14 s (48 k-points, spin-polarised) on 4 vCPUs (Intel Xeon).", "Our DFT code, r²SCAN+rVV10 relaxation (5 atoms, 48 k-points, 7 steps): 21 s on 4 vCPUs (Intel Xeon).", "Our DFT code, r²SCAN+rVV10 relaxation (5 atoms, 288 k-points, 4 steps): 8 s on 16 vCPUs (AMD EPYC).", "Our DFT code, r²SCAN+rVV10 single point with band energies, 3 runs (5 atoms, 72 k-points): from 14 s (bands at 30 k-points) to 22 s (bands at 72 k-points) on 4 vCPUs (Intel Xeon), summing to 52 s.", "Our DFT code, r²SCAN+rVV10+SOC single point with band energies (5 atoms, 45 k-points, bands at 12 k-points): 18 s on 4 vCPUs (Intel Xeon).", "Together these used 11 vCPU-minutes."]}}